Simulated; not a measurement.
{"formula": "PbCo2Cl6", "space_group": "C2/m", "property": "effective masses", "method": {"name": "r²SCAN+U+rVV10 without spin–orbit coupling or phonons, as the bare bands' conductivity masses, averaged over each edge's carriers at 300 K", "program": "The DFT code and BoltzTraP2 26.3.1"}, "notes": ["The layers lie in the ab plane.", "A carrier's mass is the harmonic mean over directions.", "The distance to the next band is the least at one k-point, among the states within 0.1 eV of the edge.", "The masses are averaged over magnetic domains.", "Spin–orbit coupling on its heavy atoms can change the masses markedly.", "The moments are held in their order, which a real crystal may have lost at 300 K. Another order, even of nearly the same energy, can halve or double a heavy mass.", "Values are capped at 50 mₑ. A heavier mass is only rough, and the interpolation's noise can make it far too light.", "These masses can depend strongly on the U, and with the same U two codes differed by a quarter in one of our tests. Real carriers in such a crystal may hop as small polarons, which are left out.", "The remaining notes are on the crystal's structure and ground state.", "In our tests on five chlorides and bromides, the gap in r²SCAN with a U was up to 1.5 eV too narrow.", "With spin–orbit coupling a gap in r²SCAN+U+rVV10 is usually too narrow, so it needn't be nearer the real one than the gap without.", "r²SCAN+U+rVV10 can choose the wrong magnetic order, or give one to a crystal that really has none."], "caution": "Some of these results are doubtful; see the notes after them.", "values": {"electron_mass_mₑ": 14, "electron_masses_by_direction_mₑ": {"along b": 6.2, "at 3° from a": 20, "at 3° from the normal to the ab plane": "over 50"}, "electron_mass_within_layers_mₑ": 9.5, "electron_density_of_states_mass_mₑ": 11, "effective_density_of_conduction_states_at_300_K_per_cm3": 9.6e+20, "distance_to_the_next_conduction_band_of_its_spin_eV": 0.0, "hole_mass_mₑ": 5.1, "hole_masses_by_direction_mₑ": {"at 22° from [101]": 4.0, "along b": 5.0, "at 8° from [10−1]": 7.0}, "hole_mass_within_layers_mₑ": 5.5, "hole_density_of_states_mass_mₑ": 5.5, "effective_density_of_valence_states_at_300_K_per_cm3": 3.2e+20, "distance_to_the_next_valence_band_of_its_spin_eV": 0.01}, "structure": {"cell": {"a": 12.714, "b": 3.894, "c": 9.991, "beta": 91.47}, "sites": [["Pb", "2a", 0, 0, 0], ["Co", "4i", 0.271, 0, 0.2935], ["Cl", "4i", 0.0959, 0, 0.2596], ["Cl", "4i", 0.1693, 0, 0.6068], ["Cl", "4i", 0.3475, 0, 0.084]], "relaxed_in": "r²SCAN+U+rVV10 (U = 2.3 eV on Co)", "starting_structure": "a calculated one from the Alexandria database"}, "ground_state": {"method": "r²SCAN+U+rVV10", "program": "dft", "energy_above_hull_meV_per_atom": 115, "magnetic_order": "antiferromagnetic"}, "notes_on_the_results": {"notes": ["Electrons: 6.22 mₑ along b, 20.5 at 3° from a and 92 at 3° from the normal to the ab plane, with a harmonic mean of 13.6. Within the layers the mass runs from 6.22 mₑ along b to 20.6 along a, with a harmonic mean of 9.54. Their density-of-states mass, with all bands and valleys, is 11.4 mₑ. At the edge's own wavevector, the next band of its spin lies 0.14 eV higher. Among the states within 0.1 eV of the edge, that vertical distance falls to zero.", "The magnetic cell is twice as large as the crystal's primitive cell. That folds the bands, so the next band can be the same one, brought from another wavevector."], "on_the_method": {"known_error": "We have no test on magnets or on bands as narrow as its electrons' and holes', whose masses depend strongly on the functional and the U, and whose real carriers often hop as small polarons."}}, "run_times": {"this_property": ["r²SCAN+U+rVV10 single point with band energies, 6 runs (18 atoms, 96 k-points, spin-polarised): from 32 s (bands at 1 k-point) to 3.1 min (bands at 320 k-points) on 16 vCPUs, summing to 9.8 min.", "BoltzTraP2, band interpolation and Boltzmann transport (18 atoms, 20 bands, 504 irreducible k-points): 10 s on 4 vCPUs (Intel Xeon).", "Together these used 2.6 vCPU-hours."]}}